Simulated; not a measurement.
{"formula": "As2S3", "space_group": "Pnma", "property": "band gap under pressure", "method": {"name": "r²SCAN+rVV10, from cells of slightly less and more volume with the shape and atoms relaxed, at 0 K", "program": "dft", "known_error": "In our tests of r²SCAN on nine mostly stiff crystals without moments, the gap's dE/d ln V was on average 1.0 eV from the measured one and its dE/dP 7 meV per GPa, though a soft crystal's error per GPa can be many times that."}, "notes": ["Its molecules, chains or layers are only weakly bound to one another, so the modulus, and any slope per GPa, is rough.", "The remaining notes are on the crystal's structure and ground state.", "The gap in r²SCAN+rVV10 is typically 20 to 30% too narrow, by our tests."], "caution": "Some of these results are doubtful; see the notes after them.", "structure": {"cell": {"a": 11.213, "b": 3.536, "c": 11.1}, "sites": [["As", "4c", 0.0513, 0.25, 0.1741], ["As", "4c", 0.369, 0.25, 0.9596], ["S", "4c", 0.054, 0.25, 0.6182], ["S", "4c", 0.2023, 0.25, 0.3127], ["S", "4c", 0.3685, 0.25, 0.5617]], "relaxed_in": "r²SCAN+rVV10", "starting_structure": "a calculated one from the Open Quantum Materials Database"}, "values": {"gap_slope_with_pressure_meV_per_GPa": -11.8, "gap_slope_with_log_volume_eV": 0.26, "least_direct_gap_slope_with_log_volume_eV": 0.38, "hydrostatic_bulk_modulus_GPa": 22.4}, "measured": ["Measured on As2S3 (amorphous): bulk modulus 13 GPa (adiabatic).", "Measured on As2S3 (phase not stated): pressure slope of the gap -140 meV/GPa (300 to 400 K).", "Measured on As2S3 (P21/c): pressure slope of the gap -140 meV/GPa (from the optical gap)."], "ground_state": {"method": "r²SCAN+rVV10", "program": "dft", "energy_above_hull_meV_per_atom": 46, "band_gap_eV": 1.3, "magnetic_order": "none"}, "notes_on_the_results": {"notes": ["With 2% less and more volume (steps of 0.02 in ln V), and the shape and atoms relaxed, the pressure changes by +0.48 and −0.41 GPa, which is a bulk modulus of 22.4 GPa. Each 1% of volume changes a by 0.57%, b by 0.04% and c by 0.38%.", "The r²SCAN+rVV10 gap changes by −5 meV when squeezed and by +6 meV when stretched, so dE/d ln V is 0.26 eV and dE/dP is −11.8 meV per GPa.", "The least direct gap changes by −8 meV when squeezed and by +8 meV when stretched, so its dE/d ln V is 0.38 eV and its dE/dP is −17.1 meV per GPa.", "A slope of under 1 eV in the volume is within the method's error, so even its sign is unsure.", "The remaining notes are on the crystal's structure and ground state.", "The crystal lies 46 meV per atom above another structure of this formula, a measured one (COD 9008211) in space group P2_1/c, whose strongest bonds, judged by their lengths, form layers."]}, "run_times": {"this_property": ["r²SCAN+rVV10 relaxation in a fixed cell, 6 runs (20 atoms, 96 k-points): from 22 s (4 steps) to 35 s (7 steps) on 16 vCPUs (AMD EPYC), summing to 2.9 min.", "r²SCAN+rVV10 single point with band energies, 3 runs (20 atoms, 24 k-points, bands at 28 k-points): 7 to 10 s each on 16 vCPUs (AMD EPYC), summing to 27 s.", "Together these used 53 vCPU-minutes."]}}